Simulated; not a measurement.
{"property": "adsorption energy", "adsorbate": "Hf(NEtMe)4", "adsorbate_name": "tetrakis(ethylmethylamido)hafnium", "adsorbate_formula": "C12H32HfN4", "surface": "bare wurtzite ZnO(10-10)", "series": ["Adsorption of compounds of Hf on bare wurtzite ZnO(10-10), changing the ligands", "Adsorption of Hf(NEtMe)4 on the bare nonpolar faces of hexagonal semiconductors, changing the compound", "Adsorption of Hf(NEtMe)4 on bare oxides, changing the oxide"], "definition": "The energy of the slab with one adsorbate, less those of the relaxed clean slab and the free adsorbate, so that a negative one means binding. It has no zero-point, thermal or spin–orbit term.", "method": "Plane-wave PAW DFT, with a dipole correction and Gaussian smearing of 0.01 eV, extrapolated to none. r²SCAN+rVV10 relaxed the slabs at a cutoff of 570 eV with the Γ point. rev-vdW-DF2, RPBE-D3, HSE06-D3 and ωB97M-V are self-consistent single points on those structures, at 510 eV (570 for ωB97M-V). D3 is the dftd3 library's, with zero damping for RPBE and Becke–Johnson damping for HSE06. The free adsorbate is in a box, at Γ, relaxed from a conformer that the learned potential OrbMol chose. The DFT code's cutoffs are the middle of a smooth edge, and its single points have its search for lower electronic states. The slab's runs have no spin, and that with the adsorbate was tested for a magnetic state.", "slab": "The slab was cut from the bulk crystal, with 4 bilayers, of which the lowest 2 are held. Its back is bare and relaxed. Its pattern was then repeated in a wider cell. Its cell has 88 Zn and 88 O, and one adsorbate on one side, which is 0.54 per nm².", "search": "The learned potential PET-MAD with D3 and another learned potential proposed poses from 240 starts and 48 further moves. DFT took a few steps in 10 trials, and went on to relax 3. The search was for the whole molecule, and didn't look for its reactions, whose products may lie much lower. Starts were put in contact, so a barrier may lie between the gas and a structure here.", "known_errors": "Against 25 measured energies of small molecules on bare MgO, TiO₂ and ZnO, r²SCAN+rVV10 passed our check. It missed them by 0.12 eV on average (20% of their mean), always binding too strongly, and changes between like cases by 0.08 eV (23%). The other methods' errors in the energies were 9% in rev-vdW-DF2, 17% in RPBE-D3, 24% in HSE06-D3 and 19% in ωB97M-V. None of those adsorbates had Hf, so this case counts as unchecked. In 76 adsorptions of molecules on silicon and, less often, its oxide and nitride, mostly weak ones, the mean differences from our values corrected to CCSD(T) were 8% (0.05 eV) for r²SCAN+rVV10, 10% for rev-vdW-DF2, 12% for ωB97M-V, 15% for RPBE-D3 and 17% for HSE06-D3. In 70 random cases, two searches that were at least as thorough as this one differed by over 0.05 eV in five (by up to 1.2 eV, or about 50%), and in a sixth only one of them found a minimum with the molecule whole. So a lower structure is missed in a few per cent or more. In 25 cases, 1.3 to 2 times the area moved the energy by 0.02 eV on average (1%), and 0.19 at most. In 27 cases on nine crystalline faces, a slab half as thick again moved it by 0.01 eV on average (1%) and 0.08 at most, but on rutile TiO₂(110) the thickness moved it by up to 0.3 eV (12%).", "adsorption_energy_eV": {"r²SCAN+rVV10": -3.88, "rev-vdW-DF2": -3.22, "RPBE-D3": -3.77, "HSE06-D3": -3.9, "ωB97M-V": -4.07}, "agreement": "The 5 functionals agree on the sign. They span 0.85 eV, or 22% of r²SCAN+rVV10's value.", "log10_of_the_desorption_rate_per_s": {"about": "Only an estimate, which takes the binding energy for the barrier. Its prefactor of 1e16 per second is assumed, and could be off by two or three powers of ten. Each 0.1 eV of error in the energy is about another, and r²SCAN+rVV10 mostly binds too strongly, so the true rate is probably higher, and may lie outside the range. A reaction may come first.", "150 °C": {"r²SCAN+rVV10": -30, "range_over_the_functionals": [-32, -22]}, "300 °C": {"r²SCAN+rVV10": -18, "range_over_the_functionals": [-20, -12]}}, "in_r²SCAN+rVV10": {"geometry": {"about": "A bond here is a distance within 0.4 Å of the sum of two covalent radii, or 0.3 Å with H.", "binding": "Its Hf is bonded to 1 O of the surface; 2 of its N are each bonded to 1 Zn of the surface.", "bonds_to_the_surface": {"adsorbate Hf (which had bonds to 4 N) to surface O (which had bonds to 3 Zn)": {"ang": [2.07], "bond_index_ICOBI": [0.75]}, "adsorbate N (which had bonds to 2 C and 1 Hf) to surface Zn (which had bonds to 3 O)": {"ang": [1.98, 2.02], "bond_index_ICOBI": [0.32, 0.29]}}, "height_of_its_lowest_N_over_the_outermost_O_ang": 1.93, "its_most_changed_bonds_free_and_adsorbed_ang": {"Hf–N": [[2.047, 2.366], [2.05, 2.325], [2.032, 2.047], [2.038, 2.035]], "C–N": [[1.452, 1.485], [1.45, 1.478], [1.451, 1.476], [1.451, 1.472]]}, "largest_move_in_the_slab_but_for_H_ang": {"Zn": 0.49}, "shortest_distance_to_its_periodic_images_ang": 5.45}, "parts_of_the_energy_eV": {"straining_the_slab": 1.17, "straining_the_adsorbate": 3.16, "between_its_periodic_images_without_the_slab": -0.01, "joining_the_two_in_those_shapes": -8.2}, "rVV10's_term_within_the_whole_eV": -1.13, "bader_charges_e": {"net_on_the_adsorbate's_atoms": 0.23, "at_its_closest_bonds_before_and_after": {"adsorbate Hf (which had bonds to 4 N)": [2.41, 2.5], "surface O (which had bonds to 3 Zn)": [-1.24, -1.33], "adsorbate N (which had bonds to 2 C and 1 Hf)": [-1.27, -1.22], "surface Zn (which had bonds to 3 O)": [1.24, 1.25]}}, "dipole_of_the_free_adsorbate_debye": 0.35, "shift_of_the_vacuum_level_on_adsorption_eV": -0.82, "structure": {"about": "In Å, from the slab's nearest atom, with z along the outward normal.", "cell_ang": [[14.2, 0.0, 0.0], [-4.99, 12.984, 0.0], [0.0, 0.0, 33.0]], "adsorbate": ["Hf -1.54 -1.63 2.22", "C -2.62 0.12 5.83", "C -3.00 -0.96 4.83", "N -2.80 -0.59 3.43", "C -3.68 0.51 3.06", "H -1.58 0.44 5.70", "H -3.25 1.00 5.74", "H -2.73 -0.26 6.85", "H -4.06 -1.23 4.98", "H -2.43 -1.88 5.04", "H -3.72 0.64 1.97", "H -4.71 0.32 3.41", "H -3.36 1.46 3.49", "C 0.45 -4.92 4.39", "C 0.59 -3.91 3.26", "N -0.27 -2.73 3.39", "C 0.06 -1.98 4.60", "H -0.58 -5.25 4.52", "H 0.79 -4.52 5.35", "H 1.06 -5.80 4.17", "H 1.64 -3.58 3.24", "H 0.41 -4.37 2.30", "H -0.29 -2.48 5.51", "H -0.38 -0.98 4.58", "H 1.15 -1.85 4.68", "C -5.28 -2.50 2.49", "C -4.15 -3.45 2.84", "N -3.02 -3.39 1.88", "C -2.29 -4.66 2.04", "H -4.89 -1.52 2.20", "H -5.94 -2.34 3.35", "H -5.90 -2.90 1.68", "H -3.79 -3.28 3.86", "H -4.56 -4.47 2.83", "H -1.37 -4.65 1.44", "H -2.91 -5.53 1.76", "H -1.97 -4.81 3.08", "C 2.22 -0.98 2.20", "C 1.33 0.20 2.58", "N -0.01 0.16 1.97", "C -0.65 1.46 2.28", "H 2.82 -0.77 1.31", "H 1.61 -1.88 2.07", "H 2.94 -1.19 2.99", "H 1.83 1.13 2.26", "H 1.23 0.26 3.67", "H -1.65 1.51 1.84", "H -0.06 2.30 1.90", "H -0.78 1.59 3.36"], "nearest_atoms_of_the_slab": ["Zn 0.00 0.00 0.00", "Zn -3.85 -3.58 0.04", "O -1.53 -1.42 0.16", "O -3.65 0.98 -0.09", "O 4.47 -0.18 -0.10", "Zn -1.83 -6.01 -0.44", "O 0.64 -3.69 -0.01", "O -7.53 -2.57 -0.09", "Zn -2.34 2.24 -0.44", "Zn 2.00 -2.46 -0.34", "O -3.13 -7.29 -0.09", "O 2.27 2.16 -0.07", "Zn -6.16 -1.36 -0.41", "Zn 2.92 0.57 -0.93", "O -2.31 -4.28 -1.07", "O -5.26 -4.86 -0.08", "O 1.45 -0.76 -1.04", "Zn -0.88 -2.97 -0.95", "O 0.07 4.52 -0.07", "Zn 0.72 2.92 -0.90", "Zn -6.80 -4.16 -0.88", "O -0.68 1.53 -1.02", "O -4.45 -1.97 -0.99", "Zn -3.04 -0.63 -0.91", "Zn -4.66 -6.46 -0.88", "Zn 5.13 -1.79 -0.90", "Zn 1.31 -5.29 -0.85", "O 3.67 -3.11 -1.01"]}}, "orbital_levels_from_the_vacuum_eV": {"about": "A thin slab's edges differ from a thick crystal's, and may be those of either face. An empty level within 1.2 eV of the vacuum is left out.", "r²SCAN+rVV10": {"clean_slab_over_the_whole_zone": {"highest_filled": -5.9, "lowest_empty": -4.64}, "free_adsorbate": {"highest_filled": -4.68}, "with_the_adsorbate_on_the_mesh": {"highest_filled": -4.88, "lowest_empty": -3.8, "shares_of_those_on_the_adsorbate": [0.9, 0.02]}}, "HSE06": {"clean_slab_over_the_whole_zone": {"highest_filled": -6.7, "lowest_empty": -4.16}, "free_adsorbate": {"highest_filled": -5.32}, "with_the_adsorbate_on_the_mesh": {"highest_filled": -5.47, "lowest_empty": -3.4, "shares_of_those_on_the_adsorbate": [0.93, 0.02]}}}, "runs_below": "They are those on the slab with its adsorbate, and any that ran out of memory. The references' had like inputs, and are left out with their warnings. The first steps were stopped after six on purpose, which the DFT code can call a failure.", "run_times": ["relaxations with a learned potential, and not DFT (225 atoms): 48 s on one shared H100.", "search for poses with the learned potential PET-MAD-S 1.6.0 and D3 (225 atoms): 5,178 s on 16 vCPUs (AMD EPYC).", "r²SCAN+rVV10 first steps from several poses in the DFT code, 3 runs (225 atoms): 1,437 to 2,661 s each on 8 vCPUs (Intel Xeon).", "r²SCAN+rVV10 relaxation, 3 runs (225 atoms): 188 to 1,681 s each on 8 vCPUs (AMD EPYC, Intel Xeon).", "r²SCAN+rVV10 single point, 2 runs (225 atoms): 439 to 467 s each on 16 vCPUs (AMD EPYC, Intel Xeon).", "rev-vdW-DF2 and RPBE single points (225 atoms): 94 s on 8 vCPUs (AMD EPYC).", "HSE06 single point (225 atoms): 692 s on 16 vCPUs (AMD EPYC).", "ωB97M-V single point (225 atoms): 2,532 s on 16 vCPUs (Intel Xeon)."]}